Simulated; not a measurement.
{"formula": "Pb4FeSb6S14", "space_group": "P2_1/c", "property": "the elastic constants, and the bulk, shear and Young's moduli", "method": {"name": "small strains, starting from the crystal as relaxed in rev-vdW-DF2", "program": "VASP 6.6.1", "run_in": "rev-vdW-DF2", "as_run": ["VASP strained the relaxed crystal, in rev-vdW-DF2."], "in_general": "The cell is strained slightly along each independent direction, its atoms are relaxed, and the elastic constants are read from the stresses, in the ground state's own method and magnetic order. The moduli are Hill's means for a dense polycrystal at 0 K. They say how a perfect crystal gives at first, and nothing of when it yields or breaks. Our DFT code, VASP or ABINIT gives the forces and stresses, and our own scripts fit the constants to them. Outside our DFT code they also relax the atoms, and they correct VASP's stress for its cutoff."}, "notes": ["VASP strained the relaxed crystal, in rev-vdW-DF2."], "caution": "Some of these results are doubtful; see the notes after them.", "structure": {"cell": {"a": 3.896, "b": 19.213, "c": 15.661, "beta": 90.62}, "sites": [["Pb", "4e", 0.0119, 0.1359, 0.1745], ["Pb", "4e", 0.0168, 0.2407, 0.4242], ["Fe", "2a", 0, 0, 0], ["Sb", "4e", 0.4659, 0.66, 0.868], ["Sb", "4e", 0.4487, 0.5493, 0.107], ["Sb", "4e", 0.4715, 0.0708, 0.8196], ["S", "4e", 0.0052, 0.6005, 0.573], ["S", "4e", 0.0048, 0.0052, 0.2773], ["S", "4e", 0.0175, 0.102, 0.4988], ["S", "4e", 0.0271, 0.2053, 0.7259], ["S", "4e", 0.4805, 0.7278, 0.4471], ["S", "4e", 0.4848, 0.6601, 0.1886], ["S", "4e", 0.498, 0.5336, 0.4174]], "relaxed_in": "rev-vdW-DF2", "starting_structure": "a measured one from the Crystallography Open Database"}, "values": {"bulk_modulus_in_GPa": null, "shear_modulus_in_GPa": null, "Young's_modulus_in_GPa": null}, "notes_on_the_results": {"notes": ["Stiffness: a strain of about 1% moves atoms by up to 0.38 Å, too far for the stresses to be taken as linear in it, so there are no reliable elastic constants. The crystal is very soft along that motion, or unstable. Atoms of the site Sb2 move furthest, one of them roughly along a, under the strain ε₅ = +1.5%, ε₆ = −1.5% (x along a and y in the plane of a and b).", "A linear fit to the stresses all the same gives, in GPa, C₁₁ = 81.8, C₁₂ = 23.9, C₁₃ = 33.3, C₂₂ = 53.9, C₂₃ = 23.8, C₃₃ = 64.0, C₄₄ = 22.9, C₅₅ = 15.7, C₆₆ = 12.1, C₁₅ = 8.5, C₂₅ = −1.2, C₃₅ = −0.8, C₄₆ = −0.8 (atoms relaxed under strains of about 1%, x along a and y in the plane of a and b). Hill's mean of those gives a bulk modulus of 39.2 GPa and a shear modulus of 17.2 GPa. These numbers may be far off, and don't count as results."]}, "run_times": {"this_calculation": ["The learned potential PET-OMat, finite-difference Hessian to precondition DFT's relaxation, 9 runs (50 atoms): 15 to 36 s each on 4 vCPUs (AMD EPYC), summing to 4.3 min.", "VASP, rev-vdW-DF2 relaxation (50 atoms, 16 k-points, spin-polarised, 17 steps): 7.8 h on 32 vCPUs (AMD EPYC).", "VASP, rev-vdW-DF2 relaxation in a fixed cell for the elastic constants, 8 runs (50 atoms, 108 k-points): from 3.1 h (3 steps) to 12 h (10 steps) on 32 vCPUs, summing to 54 h.", "Together these used 1969 vCPU-hours."]}}